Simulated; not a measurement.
{"title": "Selective deposition: MoCl₅ [molybdenum pentachloride] on a layer of the inhibitor BuCHCH₂ [1-hexene] on bare W(110)", "layer": {"each_molecule_binds_by": "BuCHCH₂ → C₆H₁₁* + ½ H₂", "molecules_in_the_full_cell": 5, "molecules_per_nm2": 3.4, "note": "The layer is taken as given here, whether or not it would form and last at a process's temperature."}, "notation": "A star marks what is bound to the surface, and an inhibitor's group is written as its formula in square brackets.", "series": [{"series": "Selective deposition: MoCl₅ [molybdenum pentachloride] on a layer of BuCHCH₂ [1-hexene] on each surface", "what_changes": "the surface"}, {"series": "Selective deposition: each precursor on a layer of BuCHCH₂ [1-hexene] on bare W(110)", "what_changes": "the precursor"}, {"series": "Selective deposition: MoCl₅ [molybdenum pentachloride] on a layer of each inhibitor on bare W(110)", "what_changes": "the inhibitor"}], "method": {"slab": "The slab was cut from the bulk crystal, with 4 atomic layers. The lowest 2 are held at the bulk's places. Its pattern was then repeated in a wider cell. Learned potentials proposed the layer's packing. For this record DFT relaxed all but the 42 held atoms of the slab's 169 (W₈₄C₃₀H₅₅), in a periodic cell of 12.94 by 12.94 Å at 118° (1.48 nm²) that is 27.5 Å high. Those atoms and that height are the full layer's.", "dft": "Plane-wave PAW DFT, with a cutoff of 510 eV (around which the plane waves fade out), a 2×2 mesh of k-points shifted from Γ by 0.5 and 0.5 of a step, Gaussian smearing of 0.2 eV and a dipole correction. Each gas is one molecule in a box, at the same cutoff. Structures were converged on r²SCAN+rVV10's own forces, to 0.05 eV/Å, or at worst 0.1, unless a doubt says otherwise, by our optimiser, in which a learned potential only chooses the next point. Each energy is then a single point with a search for lower electronic states, magnetic ones included. The values in optB88-vdW and rev-vdW-DF2 are such single points on r²SCAN+rVV10's structures, and not those methods' own minima or saddles.", "search": "The structures were proposed by the potential PET-MAD (PET-MAD-S 1.6, learned from r²SCAN without spin), with D3(BJ) added. For binding, the whole precursor was dropped on the layer from up to 32 starts, and the lowest were briefly annealed with the layer. A reaction's own start counts as bound too, unless the potential's way in to it has a hump that would hinder it. A lower start behind such a hump is noted, or listed as a reaction if it binds by over 1.8 eV. Each search's energies count from the lowest, in DFT, of a few forms of the layer alone, among them any lower one that it had itself made. These reactions were searched, unless a note says otherwise: the sort that is fastest on the clean face and up to two others, at the roomiest places that the layer leaves, and the likeliest of a few sorts of attack on the inhibitor. For each, the precursor was lowered into the layer from up to 32 starts, held with its bonds half made, and annealed. The lowest structures were climbed to saddles, or scanned along those bonds. Where the top was low, the precursor was also drawn back out by stages, to look for a higher point on its way in. DFT then converged the best path's top and its products, but didn't follow the path between them. A saddle has a negative curvature in DFT along the reacting bonds, and may have soft unstable motions besides. Where none was reached, the top is a structure that springs held, without the springs' energy, which can lie above or below the true saddle. Where the way in has a top too, the values are for the one whose free energy at 500 K is estimated to be higher, and each rate takes whichever is higher by its own method and temperature. A second learned potential also annealed some of the best structures, and its structure is used where DFT found that clearly lower. A lower pose or path, or another reaction altogether, may exist.", "warnings": "The optimiser's points go through the program's interface for dynamics, which can warn of a trajectory's energy whenever the search jumps to an unrelated structure. A real change of electronic state at a given structure shows against its single point, and is then listed as a doubt.", "states": "All of these are r²SCAN+rVV10's, unless a key names another method. An atom's number is its place in the cell, and a bonded neighbour is any atom within about 1.3 times the sum of the covalent radii, which at a saddle can be a mere contact. Energies count from the surface before the step, with any arriving gas far away. Atoms' moments are Hirshfeld's. The dipole is the whole cell's, and is positive where its positive end is on top. The room above a site is the mean distance to the inhibitors' nearest heavy atom from points 1.5, 3 and 4.5 Å above it, each counted up to 6 Å. Positions are those of the precursor and the atoms that hold it, with the vacuum along +z.", "rates": "Rates are by transition-state theory, from each named method's energies on r²SCAN+rVV10's structures, with a value for each temperature. The spread is the range of the methods' logarithms. rev-vdW-DF2 and optB88-vdW are close kin, so their agreement shows little. Gases are ideal, with their translation, rigid rotation, symmetry number and spin. Vibrations from the clean face are r²SCAN+rVV10's harmonic ones for the same sort of state without the inhibitor, so they leave out any entropy that crowding takes. Estimated vibrations come from a rule of ours, which turns a gas's rigid motions into soft vibrations and is fitted to calculated ones, so their prefactors are only typical ones. On 919 calculated states, most of them outside that fit, it misses the free energy's thermal part by 12% on average (about 13-fold in a rate at 280 °C), and by far more with bulky ligands, so it's shifted to match a like calculated state where there is one. Every site is taken to cover 0.2 nm², to match the calculated one, to ignore its neighbours and to trap each molecule that strikes it while it's empty. Desorption follows from that by detailed balance. “At once” marks a constant over kT/h, about 10¹³ s⁻¹, where this theory fails and no spread is given. A reaction's rate is how fast an unreacted site is converted for good, if that were its only reaction. A product can fall back until its by-product leaves, or until a further step uses it up, which is assumed to take a second. Only the time that a site spends unreacted is counted, unless a reaction's note says otherwise, so a rate can exceed that step's. The rate includes the wait for a molecule, so it can't exceed the collisions, and methods that all reach that limit may still differ on the barrier. Tunnelling, other conformers and a weakly bound molecule's free gliding are left out, so the spread isn't the whole error. These are single steps on an ideal face, and not rates of growth. An unbonded top on the way in has a loose molecule's estimate, plus 0.14 eV at 500 K, which is the mean excess of six such tops' own vibrations on oxides."}, "known_errors": ["This method's transition states missed our check against measurements: r²SCAN+rVV10 put 18 of 19, mostly of small molecules on silicon and metals, lower against the gas than experiments do, and was off by 0.38 eV on average (76% of their mean size, or 3.7 decades in a rate at 250 °C), and rev-vdW-DF2 by 0.30 eV (59%). A second check judged r²SCAN+rVV10's mean errors by pass marks that we fixed beforehand. Its measurements are mostly of small molecules, and its desorptions mostly of weakly bound ones, near 200 K. The 55 free-energy barriers to desorption from metals were 22% off, mostly too high, which passes, but is no better than guessing one value for all (rev-vdW-DF2 was 30% off, mostly too low, and misses). Without Au and Ag r²SCAN+rVV10's error is 32%, which would miss. The 31 on bare oxides and graphite were 18% off, which passes (rev-vdW-DF2 was 29% off, and misses). The 20 prefactors of desorption were 1.5 decades off, mostly too high, which only just passes, but is no better than guessing one value for all. The 16 free-energy barriers to a first reaction on metals were 26% off, mostly too low, which misses (rev-vdW-DF2 was 26% off, mostly too low, and misses). The 14 free-energy barriers to a layer's decomposition on metals were 51% off, mostly too high, which misses, and is no better than guessing one value for all (rev-vdW-DF2 was 50% off, and misses). The worst was four times too high, in a perfect layer that left its fragments no free site, and 3 more layers gave no value. The 10 chances that a precursor reacts at a collision were 4.2 decades off, too high in 8, which misses, and is no better than guessing one value for all (rev-vdW-DF2 was 4.0 decades off, too high in 8, and misses). About half of those references are our estimates from the dose that saturates a face, whereas the calculation is for its best site. The 12 chances that H₂ or CH₄ reacts at a collision with a metal were 1.6 decades off, too high in 12, which passes (rev-vdW-DF2 was 1.0 decades off, too high in 10, and passes). The 43 full layers' densities were 27% off, which misses. On metals the outcome was right for 42 of 43 molecules that react on heating, and 18 of 27 that leave whole, which misses. Another 5 of its slowest cases hadn't ended. No rate was checked for a precursor of Mo, Ru or Hf, on a native oxide, or for any precursor on a layer.", "The layer is one packing in a small periodic cell, on an ideal slab, and a missing molecule repeats in every cell. A real layer has a range of gaps, and boundaries and dirt, and can spread aside to make room. A co-reactant can also change it, as by hydrolysing a silane's remaining ligands. So these numbers don't say whether a real film grows. No barrier in a layer has been checked against a measurement.", "Forty cases on layers were searched again, from another seed and with twice the effort. In r²SCAN+rVV10, 76 bound states moved by 0.06 eV on average (5% of the binding), and three were lower by 0.2 to 0.9 eV. 126 reactions' tops moved by 0.15 eV (13% of their mean distance from the gas's level): 12 were lower by 0.2 to 1.3 eV, and 14 higher by 0.2 to 1.0. So the fastest rate at 250 °C moved over a hundredfold on 17 of 75 faces. Both searches share their potentials and their rules for sites, and can miss the same path.", "Outside the rates, energies are electronic ones, extrapolated to no smearing, with no zero-point, thermal or entropy terms and no spin–orbit coupling. They hold for this slab and coverage, and the slab's size wasn't varied for this case.", "These are calculated steps on ideal slabs, and no forecast of whether or where a film grows, even where the methods agree. A rule that we built on such steps called 22 of 50 published cases of selective deposition rightly (44%), where always saying “no selectivity” gets 25."], "on_the_full_layer": {"the_layer_alone": {"room_above_the_roomiest_site_Å": 2.3, "work_function_eV": 3.04, "dipole_e_Å": 1.65}, "binding": {"doubts": ["Some of these results are doubtful; see the notes after them."], "value": {"quantity": "adsorption energy of the whole precursor, which is negative where it binds", "eV": {"r²SCAN+rVV10": -2.31, "optB88-vdW": -2.13, "rev-vdW-DF2": -1.87}, "agreement": "The slab's 3 methods with dispersion agree on the sign, and span 0.44 eV, or 19% of r²SCAN+rVV10's value."}, "held_by": "the charge that it has traded with the surface, with no bond or hydrogen bond, going by distances", "shortest_distances_Å": {"its Cl to an inhibitor's H": 2.48}, "height_of_its_Mo_above_the_undisturbed_layer's_highest_heavy_atom_Å": 0.1, "bader_charge_of_the_bound_molecule_e": -0.87, "notes_on_the_results": {"doubts": ["The whole precursor binds more strongly once it has entered between the inhibitors, which is listed as a reaction.", "The bound precursor is partly or wholly an ion, with no bond to the face or the layer. Such ions repel, so this binding holds only for about one to a cell, and doesn't show that they would fill the sites. No hybrid checked that transfer of charge, which semilocal functionals tend to overstate."]}}, "reactions": [{"sort": "scission of its Mo–Cl bond", "equation": "MoCl₅ → MoCl₄* + Cl*, where the product has changes beyond this equation (1 more Cl parted from the Mo)"}, {"sort": "the whole precursor's entry between the inhibitors, to bind there", "equation": "MoCl₅ → MoCl₅*, between the inhibitors"}], "not_searched": ["No further reaction was searched, since in the learned potential the precursor reacts freely with the face itself."], "rates": {"celsius": [250, 400, 550], "gas_pressure_Pa": 10, "log10_collisions_with_a_site_per_second": [4.1, 4.1, 4.0], "the_whole_molecule": {"vibrations": "estimated", "entropy_of_adsorption_J_per_mol_K_at_400_C_and_1_bar": -172, "desorption": {"log10_prefactor_per_second_at_400_C": 16.8, "arrhenius_activation_energy_eV_at_400_C": {"r²SCAN+rVV10": 2.16, "rev-vdW-DF2": 1.72, "optB88-vdW": 1.99}, "log10_rate_constant_per_second": {"r²SCAN+rVV10": [-4.0, 0.7, 3.6], "rev-vdW-DF2": [0.2, 4.0, 6.3], "optB88-vdW": [-2.3, 2.0, 4.7], "spread": [4.2, 3.3, 2.7]}}, "log10_share_of_sites_taken_if_it_did_not_react": {"r²SCAN+rVV10": [0.0, 0.0, -0.1], "rev-vdW-DF2": [0.0, -0.2, -2.3], "optB88-vdW": [0.0, 0.0, -0.7], "spread": [0.0, 0.2, 2.2]}}, "reactions": [{"equation": "MoCl₅ → MoCl₄* + Cl*, where the product has changes beyond this equation (1 more Cl parted from the Mo)"}, {"equation": "MoCl₅ → MoCl₅*, between the inhibitors"}]}}, "on_the_layer_with_one_molecule_missing": {"the_layer_alone": {"room_above_the_roomiest_site_Å": 3.2, "work_function_eV": 3.06, "dipole_e_Å": 1.63}, "binding": {"value": {"quantity": "adsorption energy of the whole precursor, which is negative where it binds", "eV": {"r²SCAN+rVV10": -2.72, "optB88-vdW": -2.44, "rev-vdW-DF2": -2.39}, "agreement": "The slab's 3 methods with dispersion agree on the sign, and span 0.33 eV, or 12% of r²SCAN+rVV10's value."}, "held_by": "bonding of its Mo to the face's W and bonding of its Cl to the face's W", "shortest_distances_Å": {"its Cl to the face's W": 2.48, "its Mo to the face's W": 2.81}, "height_of_its_Mo_above_the_undisturbed_layer's_highest_heavy_atom_Å": -3.0, "bader_charge_of_the_bound_molecule_e": -1.83}, "reactions": [{"sort": "scission of its Mo–Cl bond", "equation": "MoCl₅ → MoCl₄* + Cl*", "outcome": "DFT converged a saddle.", "doubts": ["Some of these results are doubtful; see the notes after them."], "values": [{"quantity": "energy of the saddle, from the layer and the gas apart", "eV": {"r²SCAN+rVV10": -2.63, "optB88-vdW": -2.44, "rev-vdW-DF2": -2.29}, "agreement": "The slab's 3 methods with dispersion agree on the sign, and span 0.34 eV, or 13% of r²SCAN+rVV10's value."}, {"quantity": "barrier, from the bound precursor to the saddle", "eV": {"r²SCAN+rVV10": 0.09, "optB88-vdW": -0.01, "rev-vdW-DF2": 0.1}, "agreement": "The slab's 3 methods with dispersion lie on both sides of zero, and span 0.11 eV, about a value near zero."}, {"quantity": "that top less the same reaction's on the clean face, each from its own reactants apart, in its own cell and at its own best site, which needn't be the same one", "eV": {"r²SCAN+rVV10": 4.13, "optB88-vdW": 3.55, "rev-vdW-DF2": 3.85}, "agreement": "The slab's 3 methods with dispersion agree on the sign, and span 0.58 eV, or 14% of r²SCAN+rVV10's value."}, {"quantity": "reaction energy with all the products on the surface, from the layer and the gas apart", "eV": {"r²SCAN+rVV10": -2.76, "optB88-vdW": -2.54, "rev-vdW-DF2": -2.42}, "agreement": "The slab's 3 methods with dispersion agree on the sign, and span 0.34 eV, or 12% of r²SCAN+rVV10's value."}], "states": [{"state": "the reaction's top", "energy_eV": -2.63, "lengths_Å": {"Mo153–Cl156": 3.58, "Mo153–W73": 3.01, "Cl156–W72": 2.9}, "height_of_its_Mo_above_the_undisturbed_layer's_highest_heavy_atom_Å": -3.0, "bonded_neighbours_Å": {"W72": "10 W at 2.68 to 3.28, Mo153 2.68, Cl156 2.90", "W73": "Cl157 2.46, 10 W at 2.69 to 3.21, Mo153 3.01", "Mo153": "Cl157 2.37, Cl154 2.37, Cl158 2.39, Cl155 2.46, W72 2.68, W73 3.01, W76 3.17", "Cl156": "W67 2.51, W71 2.55, W72 2.90, W66 2.94"}, "bader_charges_e": {"W72": 0.1, "W73": 0.21, "Mo153": 1.13, "Cl156": -0.63}, "moments_muB": {"cell": 1.27, "W72": -0.06, "W73": -0.04, "Mo153": 1.11, "Cl156": 0.02}, "work_function_eV": 4.01, "dipole_e_Å": 0.85}, {"state": "the products on the surface", "energy_eV": -2.76, "lengths_Å": {"Mo153–Cl156": 3.17, "Mo153–W73": 2.97, "Cl156–W72": 2.53}, "height_of_its_Mo_above_the_undisturbed_layer's_highest_heavy_atom_Å": -3.0, "bonded_neighbours_Å": {"W72": "Cl156 2.53, 10 W at 2.67 to 3.28, Mo153 2.71", "W73": "Cl157 2.46, 10 W at 2.69 to 3.22, Mo153 2.97", "Mo153": "Cl157 2.36, Cl154 2.39, Cl158 2.40, Cl155 2.46, W72 2.71, W73 2.97, W76 3.15", "Cl156": "W67 2.53, W72 2.53, W71 2.57"}, "bader_charges_e": {"W72": 0.17, "W73": 0.19, "Mo153": 1.16, "Cl156": -0.64}, "moments_muB": {"cell": 1.19, "W72": -0.07, "W73": -0.04, "Mo153": 1.11, "Cl156": 0.01}, "work_function_eV": 4.04, "dipole_e_Å": 0.83}], "positions_Å": {"the reaction's top": "W66 5.45 -3.31 12.64; W67 5.21 -0.57 12.60; W71 8.01 -2.13 12.65; W72 7.72 0.60 12.82; W73 7.44 3.29 12.77; W76 10.19 1.62 12.71; W77 10.06 4.38 12.63; Mo153 8.23 1.71 15.20; Cl154 6.58 1.54 16.90; Cl155 10.42 2.79 14.91; Cl156 6.52 -1.38 14.58; Cl157 7.48 3.95 15.13; Cl158 9.10 -0.02 16.60"}, "notes_on_the_results": {"doubts": ["Its saddle wasn't followed down to the reactants and the products.", "The search moved inhibitors by up to 2.0 Å across the face, and the energies include that. No barrier to those moves was calculated, so the layer may block more than this shows."]}}], "not_searched": ["No further reaction was searched, since in the learned potential the precursor reacts freely with the face itself."], "rates": {"celsius": [250, 400, 550], "gas_pressure_Pa": 10, "log10_collisions_with_a_site_per_second": [4.1, 4.1, 4.0], "the_whole_molecule": {"vibrations": "estimated", "entropy_of_adsorption_J_per_mol_K_at_400_C_and_1_bar": -207, "desorption": {"log10_prefactor_per_second_at_400_C": 18.7, "arrhenius_activation_energy_eV_at_400_C": {"r²SCAN+rVV10": 2.64, "rev-vdW-DF2": 2.31, "optB88-vdW": 2.35}, "log10_rate_constant_per_second": {"r²SCAN+rVV10": [-6.8, -1.1, 2.5], "rev-vdW-DF2": [-3.6, 1.4, 4.5], "optB88-vdW": [-4.0, 1.0, 4.2], "spread": [3.2, 2.5, 2.0]}}, "log10_share_of_sites_taken_if_it_did_not_react": {"r²SCAN+rVV10": [0.0, 0.0, 0.0], "rev-vdW-DF2": [0.0, 0.0, -0.6], "optB88-vdW": [0.0, 0.0, -0.4], "spread": [0.0, 0.0, 0.6]}}, "reactions": [{"equation": "MoCl₅ → MoCl₄* + Cl*", "note": "By r²SCAN+rVV10 at 250 °C its product mostly falls back, so its rate rests on the assumed further step, and would be higher if that is quicker, as when its parts move apart on the metal or one of them desorbs.", "vibrations": "from the clean face and estimated", "over_its_transition_state_from_the_bound_molecule": {"log10_prefactor_per_second_at_400_C": 13.2, "arrhenius_activation_energy_eV_at_400_C": {"r²SCAN+rVV10": 0.15, "rev-vdW-DF2": 0.16, "optB88-vdW": 0.05}, "log10_rate_constant_per_second": {"r²SCAN+rVV10": [11.8, 12.1, 12.3], "rev-vdW-DF2": [11.7, 12.0, 12.3], "optB88-vdW": [12.7, 12.8, 12.9], "spread": [1.0, 0.8, 0.6]}}, "log10_reverse_rate_constant_per_second": {"r²SCAN+rVV10": [11.0, 11.3, 11.5], "rev-vdW-DF2": [10.9, 11.2, 11.4], "optB88-vdW": [11.3, 11.5, 11.6], "spread": [0.4, 0.3, 0.2]}, "log10_rate_of_first_reaching_its_product_per_site_per_second": {"r²SCAN+rVV10": [4.1, 4.1, 4.0], "rev-vdW-DF2": [4.1, 4.1, 4.0], "optB88-vdW": [4.1, 4.1, 4.0], "spread": [0.0, 0.0, 0.0]}, "log10_rate_per_site_per_second": {"r²SCAN+rVV10": [0.8, 0.8, 0.8], "rev-vdW-DF2": [0.8, 0.8, 0.2], "optB88-vdW": [1.5, 1.3, 0.9], "spread": [0.7, 0.5, 0.7]}}]}}, "run_times": ["annealing of the layer with the learned potential PET-MAD and D3(BJ), 2 runs (152 to 169 atoms): 471 to 1,258 s each on 16 vCPUs (AMD EPYC).", "search for the precursor's poses on the layer with the learned potential PET-MAD and D3(BJ), 2 runs (158 to 175 atoms): 579 to 752 s each on 16 vCPUs (AMD EPYC).", "search for the precursor's reaction in the layer with the learned potential PET-MAD and D3(BJ), 2 runs (158 to 175 atoms): 2,842 to 5,513 s each on 16 vCPUs (AMD EPYC).", "r²SCAN+rVV10 relaxation of a molecule in the DFT code, with the learned potential PET-MAD choosing the steps (6 atoms): 102 s on 8 vCPUs (AMD EPYC).", "r²SCAN+rVV10 single point of a molecule in the DFT code, with a search for lower electronic states (6 atoms): 49 s on 8 vCPUs (AMD EPYC).", "r²SCAN+rVV10 relaxation, with the learned potential PET-MAD choosing the steps, 7 runs (158 to 175 atoms): 368 to 2,755 s each on 32 vCPUs (AMD EPYC, Intel Xeon).", "anneals by molecular dynamics, and relaxations with a learned potential, and not DFT, 4 runs (158 to 175 atoms): 107 to 171 s each on one shared H100.", "r²SCAN+rVV10 single point, with a search for lower electronic states, 9 runs (158 to 175 atoms): 299 to 1,003 s each on 32 vCPUs (AMD EPYC, Intel Xeon).", "r²SCAN+rVV10 relaxation, with the learned potential PET-MAD choosing the steps, 6 runs (152 to 169 atoms): 63 to 1,974 s each on 16 vCPUs (AMD EPYC, Intel Xeon).", "r²SCAN+rVV10 single point, with a search for lower electronic states, 2 runs (152 to 169 atoms): 900 to 1,320 s each on 16 vCPUs (AMD EPYC).", "r²SCAN+rVV10 held relaxation, with the learned potential PET-MAD choosing the steps (175 atoms): 848 s on 32 vCPUs (Intel Xeon).", "r²SCAN+rVV10 search for a saddle in the DFT code, with the learned potential PET-MAD choosing the steps, 4 runs (158 to 175 atoms): 2,156 to 3,013 s each on 32 vCPUs (AMD EPYC, Intel Xeon).", "rev-vdW-DF2 single point, with a search for lower electronic states, 2 runs (152 to 169 atoms): 498 to 1,829 s each on 16 vCPUs (AMD EPYC, Intel Xeon).", "optB88-vdW single point, with a search for lower electronic states, 2 runs (152 to 169 atoms): 480 to 855 s each on 16 vCPUs (AMD EPYC, Intel Xeon).", "rev-vdW-DF2 single point of a molecule in the DFT code, with a search for lower electronic states (6 atoms): 35 s on 8 vCPUs (AMD EPYC).", "optB88-vdW single point of a molecule in the DFT code, with a search for lower electronic states (6 atoms): 52 s on 8 vCPUs (AMD EPYC).", "rev-vdW-DF2 single point, with a search for lower electronic states, 8 runs (158 to 175 atoms): 198 to 1,000 s each on 32 vCPUs (AMD EPYC, Intel Xeon).", "optB88-vdW single point, with a search for lower electronic states, 8 runs (158 to 175 atoms): 186 to 1,431 s each on 32 vCPUs (AMD EPYC, Intel Xeon)."]}